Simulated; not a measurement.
{"molecule": "Si(NH3)", "what": "The cross section and rate for the ionisation of amminesilicon by electrons, with its polarisability, in the gas", "formula": "H3NSi", "ligands": {"NH3": "ammine"}, "about": "Each species is calculated as one molecule in vacuum, in its lowest form found. Molecules are chosen to fill series, and some have never been made.", "series": ["The ions of M(NH3), in the gas", "The ions of SiFₙ(NH3), in the gas", "The ions of SiClₙ(NH3), in the gas"], "method": {"structure": "The lowest form found of the neutral, a triplet, from starts that the learned potential OrbMol-v2 proposed. It was relaxed in ωB97X-D3(BJ), in PySCF.", "cross_section": "The binary-encounter-Bethe (BEB) model of Kim and Rudd (Phys. Rev. A 50, 3954), a formula with no fitted constant, on the binding and kinetic energies of Hartree–Fock orbitals from PySCF 2.15.1. Those are in def2-TZVP. The level with the largest share (97%) of the orbital that ωB97X-D3(BJ)'s ion lacks is moved to ωB97M-V's vertical ionisation energy, as is any that lies above that, and the others keep Hartree–Fock's energies, which are often too deep. The rates depend strongly on those levels, so they're rougher than the peak. It's the total over all the ions that a collision gives, but leaves out excitation followed by autoionisation. Orbitals of like energies are listed together. Atoms beyond Ne have that basis uncontracted, and SBKJC core potentials, after Huo and Kim (Chem. Phys. Lett. 319, 576). Ionisation from those cores is left out.", "on_G₀W₀'s_levels": "The same sum, on ωB97X-D3(BJ)'s orbitals in that basis, with their binding energies from PySCF's G₀W₀ (density-fitted, by analytic continuation), and with no level moved. Each estimates a band of the photoelectron spectrum, without spin–orbit coupling, though beyond about 20 eV a real band often breaks up into satellites. Levels that DFT puts deeper than 40 eV only keep DFT's energies, and are marked so. A level's make-up is Löwdin's, in the free atoms' orbitals. Each spin has levels of its own, which only roughly stand for the ion's multiplets.", "dipole_and_polarisability": "ωB97M-V without its VV10 term, in PySCF, with all electrons in x2c-TZVPPall and diffuse functions. The polarisability is the electronic part alone, from the dipole in small static fields."}, "checks_against_measurements": ["On 13 measured peak cross sections of main-group molecules (etchants, CO2 and halides of Si, Ga, Ge and Sn), BEB on Hartree–Fock's levels is off by a mean of 1.54 Å² (20.6%), and it misses the limits that were set beforehand (20% in values, 50% in their differences, and 85% of those with the right sign). Its mean signed error is -9.8%, and its largest is 3.71 Å². Its differences between related molecules are 38% off, and 10 of the 11 that are clearly not zero have the right sign. On those 13, BEB on G₀W₀'s levels is off by 22.7%, and misses the limits too. On 7 more (alcohols, oxides of nitrogen and C2H2), which are too few to judge, the two are off by 12.5% and 20.6%, or 16.1% and 19.5% with a rough value for SiMe4.", "The rates, and the cross sections away from the peak, aren't checked.", "On 240 measured photoelectron bands up to 20 eV, of 50 small closed-shell molecules with no metal (matched in order), G₀W₀ is off by a mean of 0.24 eV (1.6%) and at most 1.0 eV, which passes the limit of 3% that was set beforehand. On 58 measured first bands of closed shells, many with heavy atoms, G₀W₀ is off by a mean of 0.15 eV (1.3%) and at most 0.5 eV, which passes the limit of 3% that was set beforehand. Radicals' aren't checked.", "On 16 measured polarisabilities (of hydrides, halides, three metallocenes and OsO4), ωB97M-V is off by a mean of 0.31 Å³ (3.6%), which passes the limit of 6% that was set beforehand, as do its trends. It had no case like this one, so this counts as unchecked."], "vertical_ionisation_energy_eV": {"ωB97M-V": 6.33, "PBE0-D3(BJ)": 6.59, "r²SCAN-D4": 6.67, "B2GP-PLYP-D3(BJ)": 6.42, "CCSD(T)": 6.52}, "Hartree–Fock_orbitals_[binding_eV,kinetic_eV,electrons]": [[6.8, 11.0, 2, "moved to the ionisation energy"], [9.6, 14.4, 1], [12.2, 25.8, 1], [16.4, 33.3, 1], [18.0, 22.8, 1], [19.6, 36.4, 4], [33.7, 49.2, 2], [425.5, 601.9, 2]], "BEB_cross_section_Å²": {"8 eV": 1.21, "10 eV": 2.5, "12 eV": 3.65, "15 eV": 4.98, "20 eV": 6.41, "30 eV": 8.06, "50 eV": 8.66, "70 eV": 8.3, "100 eV": 7.48, "200 eV": 5.39, "500 eV": 2.96, "1000 eV": 1.75}, "its_peak": {"eV": 48, "Å²": 8.67}, "BEB_rate_coefficient_for_Maxwellian_electrons_m³_per_s": {"kT = 2 eV": {"value": 2.7e-15, "with_the_methods'_highest_and_lowest_ionisation_energies": [2.1e-15, 2.7e-15]}, "kT = 3 eV": {"value": 1e-14, "with_the_methods'_highest_and_lowest_ionisation_energies": [8.7e-15, 1e-14]}, "kT = 5 eV": {"value": 3.5e-14, "with_the_methods'_highest_and_lowest_ionisation_energies": [3.1e-14, 3.5e-14]}, "kT = 10 eV": {"value": 1e-13, "with_the_methods'_highest_and_lowest_ionisation_energies": [9.5e-14, 1e-13]}}, "on_G₀W₀'s_levels": {"G₀W₀_levels_[binding_eV,kinetic_eV,electrons,make-up]": [[6.6, 11.1, 2, "98% Si 3p"], [9.8, 18.5, 1, "69% Si 3s"], [11.4, 25.9, 1, "52% Si 3s, 30% N 2p"], [15.3, 30.3, 1, "68% N 2p, 24% Si 3s"], [15.9, 23.0, 1, "52% N 2p, 44% Si 3s"], [18.7, 37.1, 4, "66% N 2p, 30% H 1s"], [29.8, 50.0, 2, "61% N 2s, 34% H 1s"], [394.2, 601.4, 2, "100% N 1s", "DFT's"]], "BEB_cross_section_Å²": {"8 eV": 0.934, "10 eV": 2.12, "12 eV": 3.23, "15 eV": 4.55, "20 eV": 6.13, "30 eV": 7.91, "50 eV": 8.67, "70 eV": 8.37, "100 eV": 7.58, "200 eV": 5.49, "500 eV": 3.03, "1000 eV": 1.79}, "its_peak": {"eV": 50, "Å²": 8.67}, "BEB_rate_coefficient_for_Maxwellian_electrons_m³_per_s": {"kT = 2 eV": 2.2e-15, "kT = 3 eV": 9.1e-15, "kT = 5 eV": 3.2e-14, "kT = 10 eV": 9.9e-14}, "agreement": "Its first level, at 6.58 eV, is 4% above ωB97M-V's vertical ionisation energy without its spin–orbit shift. Its peak is within 1% of that on Hartree–Fock's levels, and its rate at kT = 3 eV is 13% below theirs."}, "in_ωB97M-V": {"dipole_moment_D": 5.21, "mean_polarisability_Å³": 9.84}, "atoms_in_ωB97X-D3(BJ)_Å": "Si 0.000 0.000 0.000; N -0.638 0.421 -1.953; H -1.636 0.606 -1.968; H -0.448 -0.365 -2.566; H -0.155 1.237 -2.316", "run_times": ["ωB97X-D3(BJ) relaxations of a neutral species, with its vibrations, and its single points in four functionals and with spin–orbit coupling, and its ions at that structure, its Hartree–Fock orbitals and its dipole in small fields, in PySCF (5 atoms): 211 s on 4 vCPUs (Intel Xeon).", "ωB97X-D3(BJ) single points of a neutral and its cation, with the neutral's Hartree–Fock orbitals and G0W0 levels, in PySCF (5 atoms): 12 s on 4 vCPUs (AMD EPYC)."]}